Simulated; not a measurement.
{"formula": "Sr(OH)At", "space_group": "Pnma", "property": "electric field gradients and quadrupole couplings", "method": {"name": "r²SCAN", "program": "dft", "known_error": "In our tests on 74 crystals, 83 quadrupole couplings of various elements lay typically 10% from the measured ones, and within 25% four times in five, though small ones can be far off."}, "notes": ["The gradients are for atoms at rest. Vzz is the tensor's principal value of largest size. A coupling is the size of eQVzz/h, for the isotope's tabulated quadrupole moment Q (Stone, IAEA, INDC(NDS)-0833, 2021).", "Spin–orbit coupling is left out, which can move the gradients at and beside At. In our tests it moved some heavy elements' by next to nothing, and Bi's in Bi₂Se₃ by over half.", "We haven't compared a gradient at At with measurement, so the known error doesn't cover it.", "Our tests had no ²H. Where water or a CH₃, NH₃ or NH₄ group turns, a measured coupling is an average, and can be far smaller.", "The remaining notes are on the crystal's structure and ground state.", "Nearly all the compounds of At from which the hull is built are copies of like elements' compounds, so a missing competing phase is likelier than usual.", "Spin–orbit coupling, left out unless a result names it, is strong in At. In our r²SCAN tests it raised four astatides' formation energies by 0.2 eV per At atom, lowered KAtF₄'s by as much, and narrowed the astatides' gaps by up to 0.9 eV.", "The gap in r²SCAN is typically 20 to 30% too narrow, by our tests.", "With spin–orbit coupling a gap in r²SCAN is usually too narrow, so it needn't be nearer the real one than the gap without."], "caution": "Some of these results are doubtful; see the notes after them.", "structure": {"cell": {"a": 7.945, "b": 4.314, "c": 11.056}, "sites": [["Sr", "4c", 0.1738, 0.25, 0.0753], ["O", "4c", 0.3706, 0.25, 0.4706], ["H", "4c", 0.2912, 0.25, 0.4045], ["At", "4c", 0.4743, 0.25, 0.8203]], "relaxed_in": "r²SCAN", "starting_structure": "a guess, made by putting other elements into another crystal's structure, with its cell estimated from like compounds, by learned potentials and a fit to DFT's volumes"}, "values": {"sites": {"Sr": {"Vzz_1e21_V_per_m2": 7.96, "asymmetry": 0.81, "isotope": "87Sr", "quadrupole_coupling_size_MHz": 58.7, "highest_NQR_line_MHz": 9.25}, "O": {"Vzz_1e21_V_per_m2": 13.1, "asymmetry": 0.01, "Vzz_axis": "towards a neighbouring H", "isotope": "17O", "quadrupole_coupling_size_MHz": 8.1, "highest_NQR_line_MHz": 2.43}, "H": {"Vzz_1e21_V_per_m2": 4.47, "asymmetry": 0.01, "isotope": "2H", "quadrupole_coupling_size_MHz": 0.309, "highest_NQR_line_MHz": 0.232}, "At": {"Vzz_1e21_V_per_m2": 6.66, "asymmetry": 0.32}}}, "ground_state": {"method": "r²SCAN", "program": "dft", "energy_above_hull_meV_per_atom": 0, "magnetic_order": "none"}, "notes_on_the_results": {"notes": ["Among the atoms of O, Vzz lies along 2 different directions.", "By Löwdin's projections, O's p orbital along the axis of Vzz holds 1.47 electrons, and the two across it 1.80 each on average. These counts move charge from anions to cations, so they compare only between sites with like neighbours, and to about 0.03 electron. In our tests such counts followed large changes of a gradient, but not always those of about 10%.", "Where the asymmetry is near 1, Vzz's sign and axis say little."]}, "run_times": {"this_property": ["r²SCAN single point with electric field gradients (16 atoms, 120 k-points): 25 s on 4 vCPUs (Intel Xeon).", "r²SCAN single point (16 atoms, 120 k-points): 49 s on 4 vCPUs (Intel Xeon).", "Together these used 4.9 vCPU-minutes."]}}